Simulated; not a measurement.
{"formula": "NaPbB5O9", "space_group": "P2_1/c", "property": "doping limits", "method": {"name": "r²SCAN supercells of the charged native defects, at one k-point, corrected for their size, and set against HSE06's band edges", "program": "VASP 6.6.1, with our DFT code for the band edges and the permittivity, and pydefect 0.10.1 for the correction", "known_error": "Where two crystals' limits differed by 0.75 eV or more, the one with the lower value had reached the higher measured carrier density in 26 of 26 p-type pairs, mostly against three oxides, and 36 of 47 n-type ones, and in wide gaps the limits can be too hopeful by 0.7 eV or more."}, "notes": ["A limit is the Fermi level at which the first of these native defects costs nothing, and says nothing of whether a dopant dissolves or is shallow.", "The remaining notes are on the crystal's structure and ground state.", "The gap in r²SCAN is typically 20 to 30% too narrow, by our tests.", "With spin–orbit coupling a gap in r²SCAN is usually too narrow, so it needn't be nearer the real one than the gap without."], "caution": "Some of these results are doubtful; see the notes after them.", "values": {"host_band_gap_eV": 5.95, "p_type_limit_above_valence_band_eV": 1.61, "n_type_limit_below_conduction_band_eV": 1.8, "growth_for_these_limits": "the best for each doping"}, "structure": {"cell": {"a": 6.525, "b": 13.067, "c": 8.594, "beta": 104.74}, "sites": [["Na", "4e", 0.0351, 0.0886, 0.3704], ["Pb", "4e", 0.4107, 0.7112, 0.4442], ["B", "4e", 0.0449, 0.1516, 0.8535], ["B", "4e", 0.0806, 0.2455, 0.1178], ["B", "4e", 0.2934, 0.5516, 0.7538], ["B", "4e", 0.3349, 0.1129, 0.7257], ["B", "4e", 0.4105, 0.562, 0.1314], ["O", "4e", 0.0044, 0.6733, 0.4933], ["O", "4e", 0.0107, 0.7436, 0.7556], ["O", "4e", 0.0828, 0.5636, 0.7211], ["O", "4e", 0.2463, 0.1934, 0.6024], ["O", "4e", 0.267, 0.1287, 0.8706], ["O", "4e", 0.2722, 0.0139, 0.6492], ["O", "4e", 0.3334, 0.6526, 0.0731], ["O", "4e", 0.3715, 0.0426, 0.3181], ["O", "4e", 0.4309, 0.6264, 0.7312]], "relaxed_in": "r²SCAN", "starting_structure": "a measured one from the Crystallography Open Database"}, "ground_state": {"method": "r²SCAN", "program": "our DFT code", "energy_above_hull_meV_per_atom": 0, "magnetic_order": "none"}, "notes_on_the_results": {"notes": ["The limits are from vacancies of Na, Pb, B and O; interstitial Na, Pb, B and O; the antisites O on Na, O on B, O on Pb, Na on O, B on O, Pb on O, Pb on Na and Na on Pb. Of the sites of B and O, only three each were calculated. Net charges are in brackets, with any spin. With its electrons paired, each is taken at its usual charges, or, if it has none, at growing charges of both signs, up to one that is too great for it, and beyond 4 only as far as its ions' full charges lead. Unpaired electrons are tried where one of those states has a level for them. A listed state needn't be the defect's stable one anywhere in the gap, and at a high charge may include carriers that the host traps beside it. The supercell has 128 atoms, and its images lie 9.4 Å apart. There, at one mean-value k-point, away from Γ, VASP relaxed 152 defect structures with PBEsol, and then, with r²SCAN, each defect's best at each charge that it held. A relaxation stops, often at its first step in the second functional, once it is predicted to gain under 4 meV more in the first or 8 meV in the second, and that gain is counted. One that runs out of steps may have up to 50 meV left. The size correction (after Kumagai and Oba) uses a static permittivity of 6.2 to 10.6 by axis.", "Aligned by the mean electrostatic potential, HSE06's valence-band top lies 0.61 eV below r²SCAN's, and its conduction-band bottom 0.26 eV above r²SCAN's, whose gap is 5.08 eV with the supercell's settings. These values leave out spin–orbit coupling, which narrows the ground state's gap by 0.43 eV. The chemical potentials are bounded by the crystal's competing phases, calculated in our DFT code with r²SCAN at 0 K, and by O₂ at 1000 K and 1 bar, with free energies from CODATA and the NIST-JANAF tables. Any lower form of its own formula is ignored.", "p-type limit: 1.61 eV, counted from the valence-band top into the gap. With the Fermi level there, interstitial Na (+) costs nothing. This is in the growth that favours p-type doping most, with chemical potentials, counted from the elements at 0 K, of −3.00 eV for Na, −2.03 eV for Pb, −4.84 eV for B and −1.10 eV for O, in equilibrium with O₂ gas at 1000 K and 1 bar, solid PbB₄O₇ from the Materials Project and solid Na₂B₈O₁₃ from the Materials Project.", "In that growth, with the Fermi level at the valence-band top, the formation energies, in the order in which the donors would pin it, are −1.61 eV for interstitial Na (+), −1.45 eV for Pb on Na (+), −2.45 eV for interstitial Pb (2+), −2.48 eV for Pb on Na (3+), −1.50 eV for the O vacancy (2+), −2.07 eV for interstitial B (3+), −1.93 eV for Na on O (3+), −2.30 eV for Pb on O (4+), 0.07 eV for Pb on O (3+, spin 1/2), 0.53 eV for Na on O (2+, spin 1/2), 1.47 eV for interstitial B (2+, spin 1/2), 1.91 eV for Pb on O (2+), 3.26 eV for B on O (3+), 1.26 eV for interstitial Pb (+, spin 1/2), 2.27 eV for the O vacancy (+, spin 1/2), 2.76 eV for Na on O (+), 6.02 eV for B on O (2+, spin 1/2), 4.38 eV for O on B (+), 4.65 eV for O on Na (+), 5.87 eV for Pb on O (+, spin 1/2) and 8.12 eV for B on O (+). For a lower form of Na on O (3+) there is only a rough estimate from PBEsol, by which it would pin the Fermi level later. Interstitial Na (+) has 5 O at 2.22 to 2.52 Å and 2 B at 2.45 to 2.55 Å.", "n-type limit: 1.80 eV, counted from the conduction-band bottom into the gap. With the Fermi level there, the Na vacancy (−) and Na on Pb (−) cost nothing. This is in the growth that favours n-type doping most, with chemical potentials, counted from the elements at 0 K, of −2.06 eV for Na, 0.00 eV for Pb, −2.26 eV for B and −2.86 eV for O, in equilibrium with elemental Pb and solid PbB₄O₇ from the Materials Project.", "In that growth, with the Fermi level at the conduction-band bottom, the formation energies, in the order in which the acceptors would pin it, are −1.80 eV for the Na vacancy (−), −1.80 eV for Na on Pb (−), −2.67 eV for the Pb vacancy (2−), −2.55 eV for interstitial O (2−), −3.17 eV for O on Na (3−), −2.89 eV for the B vacancy (3−), −1.61 eV for O on Pb (3−, spin 1/2), −0.43 eV for O on Na (2−, spin 1/2), 0.38 eV for the B vacancy (2−, spin 1/2), 0.65 eV for O on B (3−), 0.51 eV for interstitial O (−, spin 1/2), 1.49 eV for O on Pb (2−), 3.17 eV for Pb on O (4−), 3.16 eV for Pb on O (3−, spin 1/2), 3.57 eV for B on O (3−), 1.39 eV for the Pb vacancy (−, spin 1/2), 4.21 eV for Na on O (3−), 3.53 eV for O on B (2−, spin 1/2), 3.96 eV for Pb on O (2−), 4.54 eV for B on O (2−, spin 1/2), 3.92 eV for O on Na (−), 4.20 eV for Na on O (−), 4.81 eV for Pb on O (−, spin 1/2), 5.21 eV for O on Pb (−, spin 1/2), 5.72 eV for B on O (−) and 6.38 eV for O on B (−). Where a defect costs more at a greater charge, by these energies it never takes that charge with the Fermi level in the gap. Around the Na vacancy (−), its 7 nearest O (at first 2.38 to 2.70 Å away) move about 0.1 Å outwards, and its nearest B (at first 2.84 Å away) moves about 0.05 Å inwards.", "HSE06 often falls short in a gap this wide. DD-RSH-CAM, a hybrid whose exact exchange follows the crystal's screening in r²SCAN, puts the band edges 7.8 eV apart, by our DFT code and without spin–orbit coupling. In oxides that is often 0.5 eV or more too wide. With its edges in place of HSE06's, the same defects would give a p-type limit of 2.90 eV and an n-type limit of 2.41 eV. In our tests on four oxides and nitrides, published n-type limits lay within about 0.2 eV of DD-RSH-CAM's, and three p-type ones between the two hybrids'.", "Interstitial Pb (4+), interstitial Pb (3+), O on Na (3+), O on Na (2+), O on B (3+), O on B (2+), O on Pb (2+), O on Pb (+), B on O (5+), B on O (4+), Pb on Na (4+) and Pb on Na (2+) are left out, since each doesn't hold that charge here, and takes electrons from the valence band or from distant atoms. O on B (5−), O on B (4−), O on Pb (4−) and Na on O (2−) are left out, since each doesn't hold that charge here, and gives electrons to the conduction band or to distant atoms. Whether a defect holds a charge was tested only in PBEsol or r²SCAN, so a state that is left out might be held with the Fermi level between r²SCAN's band edge and HSE06's. One of the runs for O on Pb (4−) gave no usable energy, so a cheaper form may have been missed.", "The remaining notes are on the crystal's structure and ground state.", "The ground state's band edges weren't searched for again with spin–orbit coupling, so its gap with that may be too wide."]}, "run_times": {"this_property": ["Our DFT code, r²SCAN single point (64 atoms, 20 k-points): 11 s on 16 vCPUs (AMD EPYC).", "Our DFT code, HSE06 single point with band energies (64 atoms, 8 k-points, bands at 1 k-point): 4.0 min on 32 vCPUs (AMD EPYC).", "Our DFT code, r²SCAN single point with band energies (64 atoms, 45 k-points, bands at 4 k-points): 17 s on 16 vCPUs (AMD EPYC).", "Our DFT code, r²SCAN DFPT Γ-point phonons, permittivity and Born charges with their ground state (64 atoms, 20 k-points, further k-points of its own for the field's response): 5.8 min on 16 vCPUs (AMD EPYC).", "pydefect, finite-size charge corrections, 199 runs: 2 to 4 s each on 4 vCPUs, summing to 9.9 min.", "Our DFT code, r²SCAN DFPT permittivity and Born charges with their ground state (64 atoms, 20 k-points, further k-points of its own for the field's response): 32 s on 16 vCPUs (AMD EPYC).", "Our DFT code, RPA@r²SCAN dielectric matrix at one q-point with its ground state (64 atoms, 2 k-points, 2,956 empty bands, 100 eV screening cutoff): 5.5 min on 16 vCPUs (AMD EPYC).", "Our DFT code, DD-RSH-CAM single point (64 atoms, 8 k-points): 2.7 min on 32 vCPUs (AMD EPYC).", "Our DFT code, DD-RSH-CAM's screened stand-in single point with band energies (64 atoms, 8 k-points, bands at 1 k-point): 3.6 min on 32 vCPUs (AMD EPYC).", "Its runs, timed or not, include those on the perfect crystal, and any on an element, but not those behind its hull of competing phases."]}}